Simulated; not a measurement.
{"material": "amorphous SiO₂/largely crystalline HfO₂ with an oxide layer of 50% In and 50% Mo", "family": "dipole layers between amorphous silica and largely crystalline hafnia", "design": {"dopant": "Mo", "codopant": "In", "share": 50}, "added_cations_1e14_per_cm2": {"In": 3.63, "Mo": 3.63}, "method": "Learned potentials made this structure. NEP89 quenched the two films, and PET-MAD relaxed them, and then, with every mass set to 25 u, melted the middle of the stack at 5000 K, held it at 3200 K for 4.5 ps, cooled it to 1400 K in 9 ps and then to 100 K, and relaxed it. r²SCAN at 500 eV (PAW, Γ point, dipole correction) then relaxed it for up to 12 steps, towards 0.12 eV/Å. Atoms tagged 0 stayed where the potentials put them, and those tagged 2 moved as one body. The undoped stacks' and crystalline oxides' values were calculated beforehand in the DFT code, with the same PAW files. A threshold shift is the vacuum step of a blank, which is the same stack with a layer of HfO₂, less this stack's.", "check_against_measurements": "This method missed its check: for six elements, differences between mean shifts were 0.32 V off, where 0.25 was allowed and predicting no change gives 0.44. That supports a large change's direction, and not its size. The other quantities are unchecked. No measured shift was compared for In. No measured shift was compared for Mo.", "limits": "There is no silicon channel, gate metal or fixed charge, and the layer was put at the interface by hand. The potentials have no explicit long-range electrostatics. PET-MAD's energies favour large dipoles more than r²SCAN's do, so it probably exaggerates differences between layers. The slab's free faces can set its gap. The melt's height is fixed by an assumed volume for each oxide, which the added thickness mostly repeats.", "note": "This is one small glass. Its step scatters from glass to glass by 0.6 to 1.2 V, depending on the layer, so only the mean of many is a prediction. A state's shares are as the DFT code divides it among the atoms, and another division would give other shares.", "zero_of_the_shifts": "The blank only adds HfO₂ to HfO₂, which should shift nothing, yet its vacuum step lies 0.26 ± 0.05 V from that of the stack with no layer, for an unknown cause. So the zero of these shifts is unsure by about that much, and those from the blank were mostly more negative than the measured ones. This layer's mean shift is negative from the blank and positive from the stack with no layer, so the calculation doesn't show which way it moves a threshold.", "threshold_shift_of_all_cells_V": {"mean": -0.236, "standard_error": 0.079, "cells": 126, "mean_from_the_stack_with_no_layer": 0.022}, "r2SCAN": {"vacuum_step_hafnia_less_silica_eV": -0.781, "slab_gap_eV": 1.779, "highest_filled_state_shares": {"Si": 0.0, "O": 0.96, "Hf": 0.04, "In": 0.0, "Mo": 0.0}, "lowest_empty_state_shares": {"Si": 0.01, "O": 0.39, "Hf": 0.03, "In": 0.07, "Mo": 0.51}, "threshold_shift_V": -1.24, "largest_force_left_eV_per_angstrom": 0.113, "dopants": {"In": {"effective_coordination_number": 4.04, "oxygen_bond_angstrom": 2.074, "share_of_its_oxygens_on_Si": 0.4, "share_of_its_oxygens_on_Hf": 0.2}, "Mo": {"effective_coordination_number": 4.04, "oxygen_bond_angstrom": 1.787, "share_of_its_oxygens_on_Si": 0.11, "share_of_its_oxygens_on_Hf": 0.44}}, "Si_O_Si_bridges": 44, "oxygens_on_one_Si": 8, "O_O_bonds": 0}, "structure_from_the_learned_potentials": {"cell_angstrom": [10.5, 10.5, 30.0], "elements": "Si O O Si O O Si O O O O O O O O O O O Si Si O Si O O O O Si Si O O Si O O Si Si O Si O Si Si O O O O Si Si O O O O O O O Si Si O O O Si Si Si O O Si O O O Si O O O Si O Hf Hf O Hf O O O Hf O O Hf O O O O O O Hf Hf Hf O O O O Hf O Hf Hf O O Hf Hf O O Hf O Hf Hf O Hf O Hf O Hf O O O O O Hf O O Hf O O O Hf O O O O O O O O O O O Hf O Hf O O O O O In Mo O O O O O Mo O Mo O In In O Mo O O In O O O", "tags": "11011001011100100110111101100100010001010000011110010010001101101000101011122212211221222112121122221112122112222112111122112212112121122122111211111111111111111111111111", "positions_angstrom": [[4.541, 9.42, 13.003], [3.279, 6.862, 9.781], [6.627, 9.704, 5.487], [9.048, 2.456, 12.105], [7.213, 6.518, 12.258], [6.718, 4.893, 7.681], [4.509, 2.993, 8.394], [5.897, 2.89, 9.225], [7.6, 8.615, 7.779], [2.612, 3.082, 13.335], [4.253, 8.169, 11.968], [6.848, 9.807, 10.279], [5.556, 5.339, 5.344], [1.045, 4.351, 6.004], [4.127, 9.443, 9.787], [8.348, 3.036, 8.344], [1.243, 9.675, 5.618], [7.329, 4.842, 10.221], [0.414, 6.307, 13.335], [0.204, 8.68, 6.394], [4.96, 8.648, 14.418], [7.234, 10.262, 11.816], [5.805, 10.364, 12.594], [9.162, 10.042, 9.518], [4.457, 6.346, 7.463], [8.105, 9.033, 12.446], [4.371, 7.912, 10.365], [7.862, 9.688, 6.564], [9.864, 2.401, 6.307], [1.601, 7.355, 13.481], [4.021, 10.445, 8.504], [7.293, 3.114, 5.896], [2.915, 6.08, 5.37], [0.565, 2.414, 9.788], [3.371, 5.82, 8.526], [4.822, 3.277, 6.814], [7.117, 3.914, 8.924], [0.02, 2.382, 12.964], [1.555, 5.878, 6.26], [6.32, 5.783, 11.109], [3.652, 4.265, 8.943], [3.831, 10.454, 5.383], [1.917, 5.953, 7.841], [3.85, 1.557, 8.593], [6.113, 4.17, 6.342], [1.312, 3.351, 12.464], [5.738, 7.026, 10.176], [1.606, 2.996, 10.902], [8.099, 1.13, 12.022], [1.891, 1.73, 6.236], [5.171, 9.845, 7.522], [0.802, 0.845, 9.474], [8.015, 0.734, 7.052], [0.844, 2.901, 6.741], [8.394, 7.551, 11.836], [9.223, 9.119, 5.886], [2.683, 10.059, 7.668], [0.941, 3.118, 8.354], [0.262, 9.797, 9.394], [7.952, 8.98, 9.36], [2.395, 0.167, 6.181], [0.936, 8.975, 10.581], [8.259, 3.605, 12.972], [8.362, 2.306, 6.873], [3.167, 10.21, 13.141], [4.749, 7.971, 5.464], [0.517, 7.113, 6.003], [4.431, 6.442, 5.849], [8.417, 7.659, 10.205], [0.293, 8.938, 8.001], [9.624, 2.714, 10.588], [5.069, 9.499, 5.923], [7.566, 3.93, 20.444], [9.201, 0.278, 19.443], [1.332, 9.533, 17.775], [3.719, 9.133, 22.837], [4.836, 7.385, 23.126], [6.202, 0.382, 24.598], [6.995, 3.437, 16.726], [3.718, 5.638, 22.837], [4.834, 0.384, 23.123], [7.854, 5.929, 18.849], [7.973, 9.154, 19.095], [7.5, 9.127, 24.226], [3.719, 2.136, 22.835], [10.313, 7.012, 20.94], [8.97, 5.631, 22.838], [6.246, 2.128, 22.64], [8.644, 0.378, 24.648], [10.377, 9.03, 18.946], [6.504, 9.176, 20.557], [2.251, 9.132, 24.23], [0.992, 5.386, 20.473], [3.395, 3.886, 24.65], [2.405, 3.912, 21.071], [10.284, 3.804, 20.93], [8.644, 3.876, 24.647], [4.834, 3.886, 23.123], [8.649, 7.38, 24.654], [7.496, 2.127, 24.224], [6.629, 2.15, 20.527], [0.517, 1.084, 18.5], [2.818, 9.083, 19.053], [2.249, 2.134, 24.226], [4.069, 7.406, 19.098], [0.953, 3.884, 24.599], [8.971, 9.127, 22.837], [9.054, 7.446, 19.465], [5.022, 7.439, 20.899], [10.088, 7.379, 23.129], [10.084, 3.879, 23.124], [1.0, 9.123, 22.646], [7.499, 5.628, 24.226], [1.312, 3.664, 18.838], [4.253, 0.345, 18.844], [3.4, 7.386, 24.656], [1.125, 2.275, 20.547], [10.463, 6.044, 18.472], [5.105, 3.85, 21.015], [2.677, 5.986, 19.51], [6.247, 9.126, 22.642], [6.207, 7.38, 24.6], [3.734, 3.978, 19.549], [5.059, 0.374, 20.806], [6.203, 3.882, 24.598], [2.248, 5.634, 24.229], [2.912, 1.827, 19.538], [0.996, 2.128, 22.642], [6.57, 6.579, 15.646], [1.842, 2.296, 17.488], [6.247, 5.629, 22.641], [5.348, 9.122, 18.865], [0.997, 5.628, 22.644], [7.579, 7.399, 20.887], [0.82, 4.89, 12.651], [3.395, 0.385, 24.648], [8.968, 2.127, 22.834], [4.127, 5.79, 14.594], [0.957, 7.379, 24.605], [0.953, 0.384, 24.599], [7.645, 0.4, 20.85], [6.504, 5.651, 20.507], [5.112, 5.525, 19.022], [10.085, 0.378, 23.124], [4.181, 7.358, 16.992], [5.404, 0.873, 16.827], [9.76, 6.987, 12.436], [10.256, 5.927, 14.831], [8.813, 1.619, 15.023], [8.592, 3.812, 14.973], [5.37, 2.603, 16.665], [9.514, 4.452, 16.685], [5.117, 2.922, 14.936], [10.495, 10.187, 16.222], [10.366, 0.676, 20.989], [1.829, 5.0, 16.531], [0.464, 5.969, 16.657], [5.166, 4.887, 11.76], [4.972, 7.098, 15.416], [1.078, 7.672, 16.725], [4.306, 4.108, 13.362], [8.424, 3.97, 18.43], [3.749, 3.298, 17.326], [10.414, 0.875, 14.925], [0.184, 10.339, 13.529], [2.784, 0.482, 17.288], [1.579, 9.124, 12.463], [8.254, 1.966, 18.915], [1.045, 2.131, 15.606], [5.397, 2.283, 18.893]]}, "structure_after_r2SCAN": {"cell_angstrom": [10.5, 10.5, 30.0], "elements": "Si O O Si O O Si O O O O O O O O O O O Si Si O Si O O O O Si Si O O Si O O Si Si O Si O Si Si O O O O Si Si O O O O O O O Si Si O O O Si Si Si O O Si O O O Si O O O Si O Hf Hf O Hf O O O Hf O O Hf O O O O O O Hf Hf Hf O O O O Hf O Hf Hf O O Hf Hf O O Hf O Hf Hf O Hf O Hf O Hf O O O O O Hf O O Hf O O O Hf O O O O O O O O O O O Hf O Hf O O O O O In Mo O O O O O Mo O Mo O In In O Mo O O In O O O", "tags": "11011001011100100110111101100100010001010000011110010010001101101000101011122212211221222112121122221112122112222112111122112212112121122122111211111111111111111111111111", "positions_angstrom": [[4.72, 9.328, 13.034], [3.315, 6.859, 9.78], [6.627, 9.704, 5.487], [9.147, 2.383, 12.03], [7.227, 6.494, 12.223], [6.718, 4.893, 7.681], [4.509, 2.993, 8.394], [5.893, 2.903, 9.236], [7.6, 8.615, 7.779], [2.715, 3.046, 13.262], [4.309, 8.163, 11.925], [6.887, 9.757, 10.258], [5.556, 5.339, 5.344], [1.045, 4.351, 6.004], [4.15, 9.444, 9.781], [8.348, 3.036, 8.344], [1.243, 9.675, 5.618], [7.41, 4.851, 10.189], [0.53, 6.178, 13.132], [0.204, 8.68, 6.394], [5.385, 8.459, 14.272], [7.314, 10.212, 11.781], [5.887, 10.356, 12.553], [9.217, 9.976, 9.578], [4.457, 6.346, 7.463], [8.155, 8.968, 12.42], [4.425, 7.906, 10.322], [7.862, 9.688, 6.564], [9.864, 2.401, 6.307], [1.761, 7.168, 13.269], [4.021, 10.445, 8.504], [7.293, 3.114, 5.896], [2.915, 6.08, 5.37], [0.636, 2.344, 9.746], [3.371, 5.82, 8.526], [4.822, 3.277, 6.814], [7.117, 3.914, 8.924], [0.112, 2.329, 12.893], [1.555, 5.878, 6.26], [6.362, 5.776, 11.04], [3.652, 4.265, 8.943], [3.831, 10.454, 5.383], [1.917, 5.953, 7.841], [3.85, 1.557, 8.593], [6.113, 4.17, 6.342], [1.422, 3.26, 12.368], [5.792, 7.034, 10.116], [1.74, 2.806, 10.842], [8.202, 1.058, 11.945], [1.891, 1.73, 6.236], [5.171, 9.845, 7.522], [0.84, 0.793, 9.377], [8.015, 0.734, 7.052], [0.844, 2.901, 6.741], [8.448, 7.49, 11.803], [9.223, 9.119, 5.886], [2.683, 10.059, 7.668], [0.941, 3.118, 8.354], [0.316, 9.755, 9.396], [7.997, 8.937, 9.353], [2.395, 0.167, 6.181], [1.09, 8.936, 10.512], [8.327, 3.502, 12.888], [8.362, 2.306, 6.873], [3.324, 10.023, 13.36], [4.749, 7.971, 5.464], [0.517, 7.113, 6.003], [4.431, 6.442, 5.849], [8.452, 7.6, 10.172], [0.293, 8.938, 8.001], [9.712, 2.661, 10.526], [5.069, 9.499, 5.923], [7.954, 3.532, 20.111], [9.604, -0.106, 19.033], [1.713, 9.185, 17.361], [4.112, 8.756, 22.421], [5.23, 7.007, 22.709], [6.595, 0.004, 24.182], [7.344, 3.139, 16.475], [4.111, 5.261, 22.421], [5.228, 0.006, 22.707], [8.289, 5.511, 18.495], [8.369, 8.775, 18.675], [7.893, 8.75, 23.81], [4.112, 1.758, 22.419], [10.706, 6.648, 20.544], [9.363, 5.253, 22.421], [6.639, 1.75, 22.223], [9.038, 0.0, 24.232], [10.789, 8.646, 18.547], [6.911, 8.806, 20.147], [2.645, 8.754, 23.814], [1.395, 5.023, 20.089], [3.788, 3.508, 24.233], [2.789, 3.534, 20.669], [10.658, 3.433, 20.465], [9.037, 3.499, 24.231], [5.227, 3.509, 22.707], [9.042, 7.002, 24.238], [7.89, 1.75, 23.808], [7.014, 1.756, 20.125], [0.896, 0.697, 18.065], [3.208, 8.741, 18.646], [2.642, 1.757, 23.809], [4.442, 7.048, 18.747], [1.346, 3.507, 24.183], [9.364, 8.75, 22.42], [9.45, 7.076, 19.075], [5.418, 7.07, 20.507], [10.482, 7.002, 22.713], [10.478, 3.502, 22.708], [1.393, 8.745, 22.23], [7.893, 5.251, 23.81], [1.696, 3.297, 18.432], [4.628, -0.045, 18.432], [3.794, 7.009, 24.24], [1.529, 1.896, 20.144], [10.893, 5.683, 18.128], [5.492, 3.468, 20.593], [3.066, 5.617, 19.123], [6.641, 8.748, 22.226], [6.6, 7.002, 24.183], [4.121, 3.628, 19.145], [5.461, 0.017, 20.388], [6.596, 3.505, 24.181], [2.642, 5.257, 23.813], [3.288, 1.45, 19.124], [1.389, 1.75, 22.225], [7.077, 6.294, 15.394], [2.236, 1.935, 17.091], [6.64, 5.252, 22.225], [5.739, 8.755, 18.47], [1.39, 5.251, 22.227], [7.97, 7.03, 20.48], [0.88, 4.787, 12.381], [3.788, 0.008, 24.232], [9.362, 1.749, 22.417], [4.598, 5.575, 14.308], [1.351, 7.001, 24.188], [1.347, 0.006, 24.183], [8.047, 0.016, 20.446], [6.904, 5.269, 20.104], [5.501, 5.174, 18.633], [10.478, 0.001, 22.708], [4.628, 7.009, 16.678], [5.811, 0.519, 16.413], [9.817, 6.905, 12.362], [10.465, 5.756, 14.642], [9.025, 1.33, 14.868], [8.77, 3.53, 14.86], [5.761, 2.25, 16.336], [9.978, 4.04, 16.403], [5.472, 2.627, 14.607], [10.784, 9.77, 15.825], [10.765, 0.3, 20.571], [2.222, 4.645, 16.066], [0.881, 5.628, 16.321], [5.189, 4.846, 11.585], [5.484, 6.831, 15.142], [1.554, 7.306, 16.379], [4.535, 3.834, 13.161], [9.044, 3.584, 18.234], [4.126, 2.953, 16.959], [10.614, 0.581, 14.66], [0.334, 10.228, 13.138], [3.177, 0.125, 16.869], [1.86, 8.971, 12.354], [8.645, 1.585, 18.532], [1.328, 1.755, 15.281], [5.78, 1.908, 18.476]]}, "run_times": ["melt and quench of 2 cells with the learned potential PET-MAD, 64 runs (170 atoms): 1,964 to 9,350 s each on 4 vCPUs (AMD EPYC, Intel Xeon).", "r²SCAN relaxation, 128 runs (170 atoms): 116 to 1,309 s each on 16 vCPUs (AMD EPYC, Intel Xeon).", "HSE06 single point, 4 runs (170 atoms): 805 to 995 s each on 16 vCPUs (Intel Xeon)."]}